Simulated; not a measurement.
{"property": "capture of carriers at a defect's level", "host": "β-Ga₂O₃", "formula": "Ga2O3", "space_group": "C2/m", "defect": "Si on a site of Ga next to a vacancy of Ga", "symbol": "Si_Ga–v_Ga", "level": "(-1/-2)", "lies_on": "site 1 of Ga's 2 kinds (4 O at a mean 1.84 Å in the crystal) and site 1 of Ga's 2 kinds (4 O at a mean 1.84 Å in the crystal)", "series": ["Capture at the levels of Si_Ga–v_Ga in β-Ga₂O₃", "Capture at the (-1/-2) level of Si_Ga in β-Ga₂O₃, alone and with a neighbouring defect", "Capture at the (-1/-2) level of v_Ga in β-Ga₂O₃, alone and with a neighbouring defect"], "method": "Every value is calculated by DFT, and not measured, in our plane-wave PAW DFT code. Each is under its method's name: the screened hybrid HSE06; DD-r²SCAN, which is r²SCAN with a share of 1/ε∞ = 0.265 of unscreened exact exchange; the middle-range hybrid HISS; or plain r²SCAN, whose gap is too narrow. The cell has 170 sites, on r²SCAN's lattice, with one mean-value k-point and smooth cutoffs centred on 510 eV (HSE06 and HISS) and 540 eV (DD-r²SCAN and r²SCAN). Each charge's start came from a search of many sites, shapes and spins in r²SCAN and HSE06, on an earlier build, or from further HSE06 relaxations that bettered it. HSE06 relaxed those starts. To find two states that a downhill path joins, one charge's structure is then given the other charge and relaxed. Each method relaxed both states at those spins, and followed each along the line through the minima, with closed shells kept unpolarised. Lower electronic states were searched for at both minima's structures, and not at the other points. The points take a looser SCF tolerance than the default, which moved a test's energy by under 0.2 meV. Where the carrier leaves its orbital on the defect, the difference of the two curves is extended as a straight line. Levels have Kumagai and Oba's correction (Phys. Rev. B 89, 195205), and count from that method's own band edges. The ions beyond the cell are added, as a second vibration that a point charge displaces, to the relaxation energies, Huang–Rhys factors, light, barriers and cross-sections. Cross-sections follow Alkauskas, Yan and Van de Walle (Phys. Rev. B 90, 075202), on each method's anharmonic curves. All take HSE06's electron–phonon coupling with the bands within 26 meV of the edge, uncorrected for the cell's charge, and a point charge's Sommerfeld factor at HSE06's harmonic mean mass. That analysis is by our own code. There is no spin–orbit coupling, dispersion term, vibrational entropy or narrowing of the gap by vibrations.", "lab_check": {"result": "This kind missed most of the marks that were set before it was compared with measurements. Only its levels passed. The figures are HSE06's, mostly for Si, Ge and GaN, and no gate oxide or silicon nitride was checked.", "levels": "Passed in HSE06 and DD-r²SCAN, and missed in the other two. 55 of 57 were found, and missed by 0.13 eV on average (10% of the gap), and by up to 0.67. DD-r²SCAN's missed by 0.13, HISS's by 0.18 and r²SCAN's by 0.28. Differences within a host missed by 0.14 eV, which is 90% of their mean size, though those over 0.2 eV had the right sign in 93% of pairs. The only three in oxides (Ga₂O₃ and ZnO) were all about 0.4 eV too shallow (34 to 71% of their depth). HSE06's gaps of GaN and AlN are 8% too narrow, and the other hybrids' 5 to 16% too wide. Oxides' gaps may be further off.", "relaxation_energies": "Missed. 20 were too large by 0.17 eV on average (53% of the measured mean), as an offset and not a factor, and the other hybrids' were larger still. In GaN about 0.07 eV of that comes from how the measured ones are defined. Changes within a host were good to 28%, and those over 0.1 eV had the right sign in 96% of pairs. Ten phonon energies were 37% too low, largely as they leave out the ions beyond the cell.", "light": "Missed. All 16 energies were too low, by 0.45 eV on average (17%; DD-r²SCAN's missed by 12% and HISS's by 11%) and by up to 1.3 in ZnO, though changes over 0.2 eV within a host all had the right sign. Ten widths in GaN were within 11% on average, but their order was unreliable.", "cross_sections": "Missed badly. 30 of 44 got a value. The 16 that release under three times their relaxation energy were off by a median factor of 10, and by up to 10⁵. The other 14 were off by a median factor of about 6,000, and by up to 10¹⁰ or more, nearly all too low, as were all 7 at attractive centres.", "barriers": "Missed. The cross-sections' own had a value for only 11, which missed by 0.02 eV on average, or as much as their size. Of the 16 classical barriers on the curves, 8 were under 0.1 eV, and the rest were 0.12 to 2.3 eV. So a high barrier or a small cross-section here doesn't show that the real capture is slow."}, "known_error": "A random sample, of 69 levels of 25 defects, was repeated in HSE06 in a cell about twice as large, at one k-point. In gaps over 2 eV the levels moved by 0.3% of the gap on average, the relaxation energies by 1.5% of their mean and the barriers by 5% of theirs. In narrower gaps those were 1.3%, 7% and 27%, the last mostly in a few cases. Cross-sections typically moved under twofold, but at worst by over 10⁵ (in Ge). By the later, fuller set of those repeats, about one in nine distances between the minima, and one in seven Huang–Rhys factors, moved by 10% or more. Searching 26 crossings in all coordinates changed their barriers by about 20% of their mean, and lowered 5 by over 0.1 eV. In a small cell, VASP's HSE06 repeated 172 sums of the two relaxation energies to 0.3% of their mean in the wider gaps, and to 0.5% in the narrower. In one more it ended in another electronic state, and was 55% higher. A barrier that rests on an extended curve is rough. Searching 61 defects again, with three times the random moves, found a lower state at 7 of their 183 stable charges (4%).", "definitions": "Q is the mass-weighted distance along the straight line from the higher charge's minimum (x = 0) to the lower's (x = 1). A charge's relaxation energy is its energy at the other's structure above its own minimum. Its phonon energy is from the cell's curvature along Q about that minimum, and its Huang–Rhys factor counts the phonons in its relaxation. A barrier on the curves is the least classical energy at which the two states meet, with the carrier at its band's edge. Tunnelling or a crossing off the line can make a real activation energy far lower, and a repulsive centre's field adds to it. Marcus's is (released − λ)²/4λ, for the mean relaxation energy λ, where the two are within twofold. A capture is inverted if it releases more than the final charge's relaxation energy. Light's energies are vertical ones, between the level and that band's edge. They're given where they lie in the gap and both charges keep the carrier on the defect, and don't show that it glows. A width is at half height, for a Gaussian. It takes one vibration along the line for all those in the cell, and so is narrower than they would give wherever soft and stiff ones both take part. A cross-section is for direct capture by many phonons alone, into one final structure, and is the coefficient over √(3kT/m), with the density-of-states mass. It leaves out capture through excited or hydrogen-like states, other vibrations, Auger capture and light, so a real one can be far larger. The carrier is taken to be in its band, though many oxides trap holes by themselves. A host's atom between the sites, with an empty site beside it, has sometimes just swung aside by about 1 Å, with its bonds whole. A small v is a vacancy.", "notes_with_values_in_HSE06_unless_they_name_another_method": ["In this host HSE06 traps a hole with no defect, about 0.24 eV from its band's edge. So a defect binds one only by as much as its level is deeper than that.", "Some of these results are doubtful; see the notes after them."], "band_gap_eV": {"HSE06": 4.21, "DD-r²SCAN": 5.54, "HISS": 5.39, "r²SCAN": 3.02}, "level_above_valence_band_eV": {"HSE06": 1.57, "DD-r²SCAN": 2.38, "HISS": 2.22, "r²SCAN": 0.8}, "distance_between_the_minima_u½Å": {"HSE06": 2.42, "DD-r²SCAN": 2.5, "HISS": 2.56, "r²SCAN": 2.07}, "longest_move_of_an_atom_Å": {"HSE06": 0.14, "DD-r²SCAN": 0.14, "HISS": 0.15, "r²SCAN": 0.12}, "part_of_each_relaxation_energy_from_ions_beyond_the_cell_eV": 0.3, "states": [{"charge": -1, "net_spin_μB": 1, "structure_in_HSE06": "One Si lies between the sites, with 6 O at 1.74 to 1.86 Å. A 4-fold site of Ga is empty, 1.81 Å from the Si. A 4-fold site of Ga is empty, 1.82 Å from the Si. The two empty sites are 3.62 Å apart.", "relaxation_energy_eV": {"HSE06": 1.05, "DD-r²SCAN": 1.35, "HISS": 1.43, "r²SCAN": 0.52}, "phonon_energy_meV": {"HSE06": 36, "DD-r²SCAN": 37, "HISS": 37, "r²SCAN": 30}, "Huang_Rhys_factor": {"HSE06": 25.0, "DD-r²SCAN": 32.0, "HISS": 34.0, "r²SCAN": 11.0}}, {"charge": -2, "net_spin_μB": 0, "structure_in_HSE06": "One Si lies between the sites, with 6 O at 1.74 to 1.85 Å. A 4-fold site of Ga is empty, 1.81 Å from the Si. A 4-fold site of Ga is empty, 1.81 Å from the Si. The two empty sites are 3.62 Å apart.", "relaxation_energy_eV": {"HSE06": 1.35, "DD-r²SCAN": 1.46, "HISS": 1.53, "r²SCAN": 1.08}, "phonon_energy_meV": {"HSE06": 41, "DD-r²SCAN": 42, "HISS": 42, "r²SCAN": 41}, "Huang_Rhys_factor": {"HSE06": 30.0, "DD-r²SCAN": 32.0, "HISS": 33.0, "r²SCAN": 23.0}}], "electron_capture": {"reaction": "Si_Ga–v_Ga(-1) + e⁻ → Si_Ga–v_Ga(-2)", "centre": "repulsive", "energy_released_eV": {"HSE06": 2.64, "DD-r²SCAN": 3.16, "HISS": 3.17, "r²SCAN": 2.22}, "Marcus's_barrier_eV": {"HSE06": 0.43, "DD-r²SCAN": 0.54, "HISS": 0.49}, "emitted_light_eV": {"HSE06": 1.28, "DD-r²SCAN": 1.69, "HISS": 1.65, "r²SCAN": 1.14}, "its_width_at_0_K_eV": {"HSE06": 0.6, "DD-r²SCAN": 0.62, "HISS": 0.63, "r²SCAN": 0.58}, "absorbed_light_that_frees_the_carrier_eV": {"HSE06": 3.69, "DD-r²SCAN": 4.51, "HISS": 4.6, "r²SCAN": 2.74}, "direct_multiphonon_cross_section_at_300_K_cm²": {"HSE06": 2.6e-20, "DD-r²SCAN": 3.7e-22, "HISS": 8.9e-22, "r²SCAN": 7.4e-20}, "its_range_among_the_hybrids_in_decades": 1.8, "in_HSE06": {"coupling_eV_per_u½Å": 0.048, "coupling_taken_at": "Si_Ga–v_Ga(-1)", "Sommerfeld_factor_at_300_K": 0.029, "coefficient_at_300_K_cm³_per_s": 5.8e-13, "cross_section_cm²": {"150 K": 1.4e-21, "450 K": 2e-19}, "its_activation_energy_near_300_K_eV": 0.13}}, "hole_capture": {"reaction": "Si_Ga–v_Ga(-2) + h⁺ → Si_Ga–v_Ga(-1)", "centre": "attractive", "energy_released_eV": {"HSE06": 1.57, "DD-r²SCAN": 2.38, "HISS": 2.22, "r²SCAN": 0.8}, "barrier_rests_on_an_extended_curve_in": "HSE06, DD-r²SCAN, HISS and r²SCAN", "barrier_on_the_curves_eV": {"HSE06": 0.04, "r²SCAN": 0.06}, "Marcus's_barrier_eV": {"HSE06": 0.03, "DD-r²SCAN": 0.17, "HISS": 0.09}, "emitted_light_eV": {"HSE06": 0.52, "DD-r²SCAN": 1.03, "HISS": 0.79, "r²SCAN": 0.28}, "its_width_at_0_K_eV": {"DD-r²SCAN": 0.57, "HISS": 0.59}, "absorbed_light_that_frees_the_carrier_eV": {"HSE06": 2.92, "DD-r²SCAN": 3.85, "HISS": 3.74, "r²SCAN": 1.88}, "doubts_on_the_cross_section": "A value over 1.1e-14 cm² passes what s-wave scattering allows at 300 K, so it only shows that the capture is very fast.", "direct_multiphonon_cross_section_at_300_K_cm²": {"HSE06": 9.6e-14, "DD-r²SCAN": 9.9e-16, "HISS": 1.2e-14, "r²SCAN": 8.6e-14}, "its_range_among_the_hybrids_in_decades": 2.0, "in_HSE06": {"coupling_eV_per_u½Å": 0.013, "coupling_taken_at": "Si_Ga–v_Ga(-1)", "Sommerfeld_factor_at_300_K": 56.0, "coefficient_at_300_K_cm³_per_s": 5.8e-07, "cross_section_cm²": {"150 K": 1.6e-13, "450 K": 7.5e-14}, "its_activation_energy_near_300_K_eV": -0.02}}, "agreement_between_methods": {"the_level_lies": {"in the gap's lower half": "HSE06, DD-r²SCAN, HISS and r²SCAN"}, "the_lower_barrier_on_the_curves_is": {"the hole's": "HSE06, DD-r²SCAN, HISS and r²SCAN"}, "the_electron's_capture_is": {"inverted": "HSE06, DD-r²SCAN, HISS and r²SCAN"}, "the_hole's_capture_is": {"inverted": "HSE06, DD-r²SCAN, HISS and r²SCAN"}, "range_of_λ_among_the_hybrids_as_percent_of_its_mean": 20}, "atoms_in_HSE06": {"orbital_that_takes_the_carrier": "By Löwdin's projections at x = 0.5 and one k-point, which can make like atoms differ, it has 73% on O7 (mostly p), 5% on O9 (mostly p) and 5% on O10 (mostly p), and 4% on the half of the atoms that is furthest from the defect.", "bonds_and_near_distances_that_change_most_Å_from_-1_to_-2": ["O7–Ga3 2.073 → 1.929", "O7–Ga2 2.050 → 1.917", "Ga1–O7 2.011 → 1.878", "Ga1–O11 1.920 → 1.999", "O13–Ga3 1.912 → 1.987", "Ga2–O12 1.912 → 1.980", "O7–O1 3.112 → 3.157", "O7–O2 3.109 → 3.150", "O6–O7 3.373 → 3.401"], "shortest_distances_between_a_vacancy's_neighbours_Å": ["O–O 2.62 → 2.63 (2.95 in the perfect crystal)", "O–O 2.63 → 2.63 (2.95 in the perfect crystal)", "O–O 2.63 → 2.63 (2.95 in the perfect crystal)", "O–O 2.63 → 2.63 (2.95 in the perfect crystal)", "O–O 2.65 → 2.67 (3.04 in the perfect crystal)", "O–O 2.67 → 2.67 (3.04 in the perfect crystal)"], "columns": "atom | place at x = 0, in Å from the defect's middle | move to x = 1, in Å | moments at x = 0 and 1, in μB | Bader charges likewise", "nearest_atoms": ["Si1 | 0.00 -0.01 0.00 | 0.01 0.00 0.00 | 0.00 0.00 | 3.30 3.30", "O1 | -0.34 1.32 1.27 | 0.03 0.01 -0.02 | 0.01 0.00 | -1.42 -1.43", "O2 | -0.34 -1.33 1.26 | 0.03 -0.01 -0.02 | 0.01 0.00 | -1.43 -1.43", "O3 | 0.31 1.33 -1.23 | 0.01 0.00 -0.01 | 0.00 0.00 | -1.43 -1.43", "O4 | 0.30 -1.34 -1.23 | 0.01 0.00 -0.01 | 0.00 0.00 | -1.43 -1.43", "O5 | 1.62 -0.01 0.60 | 0.01 0.00 -0.01 | 0.00 0.00 | -1.47 -1.47", "O6 | -1.64 0.00 -0.59 | 0.01 0.01 -0.01 | 0.00 0.00 | -1.48 -1.48", "O7 | -2.83 -0.01 2.57 | 0.00 0.00 0.02 | 0.81 0.00 | -0.78 -1.31", "O8 | 2.84 0.01 -2.59 | -0.01 -0.01 0.01 | 0.00 0.00 | -1.31 -1.31", "Ga1 | -4.66 0.00 1.72 | 0.14 -0.01 0.03 | 0.01 0.00 | 2.05 2.04", "Ga2 | -2.89 1.56 3.89 | -0.02 -0.11 -0.06 | 0.01 0.00 | 2.04 2.04", "Ga3 | -2.88 -1.59 3.90 | -0.02 0.12 -0.07 | 0.01 0.00 | 2.04 2.04", "O9 | -4.77 -1.51 3.17 | -0.06 -0.08 0.00 | 0.04 0.00 | -1.33 -1.36", "O10 | -3.19 -0.02 5.01 | -0.05 0.00 0.09 | 0.04 0.00 | -1.32 -1.35", "O11 | -6.55 -0.01 1.44 | 0.06 0.00 0.01 | 0.00 0.00 | -1.34 -1.34", "O12 | -3.23 3.06 5.03 | 0.02 -0.04 -0.03 | 0.00 0.00 | -1.34 -1.34", "O13 | -3.19 -3.10 5.03 | 0.02 0.04 -0.03 | 0.00 0.00 | -1.34 -1.34"]}, "curves_in_HSE06": {"columns": "x | Q in u½Å | the cell's energy in eV above its own minimum, of Si_Ga–v_Ga(-1) | of Si_Ga–v_Ga(-2). Brackets mark a point that the curve leaves out, as one charge's electrons are changing their state there or before it, and a dash one that wasn't obtained.", "points": ["-1.73 | -4.17 | 2.593 | 6.604", "-1.26 | -3.04 | 1.394 | 4.781", "-0.82 | -1.97 | 0.596 | 3.236", "-0.39 | -0.95 | 0.140 | 1.977", "0.00 | 0.00 | 0.000 | 1.056", "0.25 | 0.60 | 0.056 | 0.607", "0.50 | 1.21 | 0.224 | 0.276", "0.75 | 1.81 | 0.493 | 0.071", "1.00 | 2.42 | (0.757) | 0.000", "1.35 | 3.27 | (0.957) | 0.150", "1.70 | 4.11 | – | 0.614", "2.05 | 4.95 | – | 1.415", "2.40 | 5.79 | – | 2.619"]}, "host_crystal": {"primitive_cell_Å": ["0.0000 3.0398 0.0000", "-1.3888 0.0000 5.6410", "6.1283 -1.5199 0.0022"], "supercell_matrix": [[-2, -2, -1], [-4, 1, 0], [1, -1, -2]], "nearest_image_Å": 12.6, "means_over_directions_in_r²SCAN": {"optical_permittivity": 3.78, "static_permittivity": 11.0, "mean_longitudinal_optical_phonon_meV": 80}, "masses_of_one_band_and_valley_in_HSE06": {"electron": {"density_of_states": 0.27, "harmonic_mean": 0.27}, "hole": {"density_of_states": 3.7, "harmonic_mean": 3.6}}}, "notes_on_the_results": {"notes_with_values_in_HSE06_unless_they_name_another_method": ["In Si_Ga–v_Ga(-1), Si has left its site.", "Si_Ga–v_Ga(-1) is never the lowest charge (a negative U), by at least 0.16 eV: +1 and -2 are equal at 1.74 eV from the valence band's edge.", "In Si_Ga–v_Ga(-2), Si has left its site.", "In HSE06 the carrier changes its orbital on the defect between the minima. The curves keep to one orbital, so barriers beyond that change are less sure."]}, "run_times": ["HSE06 relaxation and search for lower electronic states in our DFT code, 3 runs (169 atoms): 25 to 26 s each on one H100.", "HSE06 in our DFT code: both charges' relaxations, the points of both curves, and the searches for lower electronic states (169 atoms): 190 s on one H100.", "HSE06 relaxation of the perfect supercell, and band edges in the primitive cell, in our DFT code (170 atoms): 19 s on one H200.", "HSE06 electron–phonon couplings with the band edges in our DFT code (169 atoms): 170 s on one H100.", "DD-r²SCAN in our DFT code: both charges' relaxations, the points of both curves, and the searches for lower electronic states (169 atoms): 287 s on one H100.", "DD-r²SCAN relaxation of the perfect supercell, and band edges in the primitive cell, in our DFT code (170 atoms): 17 s on one H200.", "HISS in our DFT code: both charges' relaxations, the points of both curves, and the searches for lower electronic states (169 atoms): 247 s on one H100.", "HISS relaxation of the perfect supercell, and band edges in the primitive cell, in our DFT code (170 atoms): 51 s on one H200.", "r²SCAN in our DFT code: both charges' relaxations, the points of both curves, and the searches for lower electronic states (169 atoms): 1,188 s on 32 vCPUs (AMD EPYC 9755).", "r²SCAN relaxation of the perfect supercell, and band edges in the primitive cell, in our DFT code (170 atoms): 20 s on 32 vCPUs (AMD EPYC)."]}